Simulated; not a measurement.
{"formula": "BiInS3", "space_group": "Pnma", "property": "point defect", "of": {"defect": "S on In's site"}, "method": {"name": "HSE06 supercell at one k-point, with the atoms held where r²SCAN+rVV10 left them after a search in PBEsol, and corrected for its size", "program": "VASP 6.6.1, with our DFT code for the band gap and the permittivities, and pydefect 0.10.1 for the correction", "known_error": "This sort of defect wasn't checked systematically, but donors' levels deeper than 0.1 eV were 0.3 eV from measured ones on average, and anion vacancies' 0.5 eV."}, "notes": ["Charges from +3 to −1 were calculated, in a supercell of 60 atoms whose images lie 10.1 Å apart. There, at one mean-value k-point, away from Γ, VASP relaxed 16 defect structures with PBEsol, and then, with r²SCAN+rVV10, the best at each charge that the defect held. A relaxation stops, often at its first step in the second functional, once it is predicted to gain under 4 meV more in the first or 8 meV in the second, and that gain is counted. One that runs out of steps may have up to 50 meV left. The size correction (after Kumagai and Oba) uses a static permittivity of 18 to 35 by axis.", "Only the nearest neighbours are listed, so longer bonds may be left out.", "The remaining notes are on the crystal's structure and ground state.", "Without spin–orbit coupling, the gap in r²SCAN+rVV10 of a compound of Pb, Bi or Po can be far wider than the real one, as it is in PbTe and Bi₂Te₃.", "With spin–orbit coupling a gap in r²SCAN+rVV10 is usually too narrow, so it needn't be nearer the real one than the gap without."], "caution": "The crystal's structure or ground state is in some doubt; see the notes after the results.", "values": {"host_band_gap_eV": 2.17, "stable_charges": [1, -1], "further_charges_may_be_stable": true, "transition_levels": [{"charges": "+1/-1", "above_valence_band_eV": 1.36, "below_conduction_band_eV": 0.81}]}, "structure": {"cell": {"a": 9.333, "b": 3.903, "c": 13.11}, "sites": [["Bi", "4c", 0.0166, 0.25, 0.155], ["In", "4c", 0.1571, 0.25, 0.5428], ["S", "4c", 0.1605, 0.25, 0.9776], ["S", "4c", 0.3053, 0.25, 0.7095], ["S", "4c", 0.4965, 0.25, 0.1153]], "relaxed_in": "r²SCAN+rVV10", "starting_structure": "a calculated one from the Alexandria database"}, "ground_state": {"method": "r²SCAN+rVV10", "program": "our DFT code", "energy_above_hull_meV_per_atom": 0, "magnetic_order": "none"}, "notes_on_the_results": {"notes": ["VASP then ran HSE06 on three of the defect's structures and on the perfect cell, with the atoms held. Those are the states that were stable in r²SCAN or might become so, and the hybrid hasn't tested any other charge. The valence-band top is the perfect cell's highest level, moved by r²SCAN's step from its k-point to the true top, and the gap of 2.2 eV is HSE06's by our DFT code. These values leave out spin–orbit coupling, which narrows the ground state's gap by 0.32 eV.", "As the Fermi level rises through the gap, the defect's charge goes from +1 to −1. (+1/−1) lies 1.36 eV above the valence-band top and 0.81 eV below the conduction-band bottom. It takes more than one electron at once, but there the charge 0 lies 0.05 eV higher, so near that a negative U isn't shown.", "Counting from the valence-band top, the study from r²SCAN+rVV10's energies, in the same gap, has (+1/0) at 1.35 eV; (0/−1) at 1.40 eV.", "At a charge of +1, it has 4 S at 2.14 to 2.52 Å, where In had 6 S at 2.56 to 2.73 Å (of which 2 S are now 3.02 Å away), and lies 0.3 Å off the site. At a charge of −1, it has 2 S at 2.06 to 2.10 Å, where In had 6 S at 2.56 to 2.73 Å (of which 4 S are now 2.96 to 3.22 Å away), and lies 0.6 Å off the site.", "The remaining notes are on the crystal's structure and ground state.", "Learned potentials relaxed some other structures of this formula and put them higher, and DFT didn't calculate them, so one may still be lower."]}, "run_times": {"this_property": ["Our DFT code, r²SCAN single point, 2 runs (20 atoms): 10 s (20 k-points) and 20 s (84 k-points) on 4 vCPUs (AMD EPYC).", "Our DFT code, r²SCAN single point with band energies, 2 runs (20 atoms, 20 k-points): 10 s (bands at 32 k-points) and 13 s (bands at 67 k-points) on 16 vCPUs (AMD EPYC).", "Our DFT code, r²SCAN single point with band energies, 3 runs (20 atoms): from 15 s (20 k-points, bands at 10 k-points) to 16 s (20 k-points, bands at 17 k-points) on 4 vCPUs (AMD EPYC), summing to 46 s.", "Our DFT code, HSE06 single point with band energies (20 atoms, 24 k-points, bands at 3 k-points): 90 s on 32 vCPUs (AMD EPYC).", "Our DFT code, r²SCAN DFPT Γ-point phonons, permittivity and Born charges with their ground state (20 atoms, 36 k-points, further k-points of its own for the field's response): 70 s on 16 vCPUs (AMD EPYC).", "pydefect, finite-size charge corrections, 17 runs: 2 to 3 s each on 4 vCPUs (AMD EPYC), summing to 42 s.", "Its runs, timed or not, include those on the perfect crystal, and the semilocal search for the defect's structures."]}}